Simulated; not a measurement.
{"subject": "Diffusion of one Rh adatom on Rh(111) with Ti in a quarter of its top layer", "series": ["Rh adatoms on Rh(111), with a solute in a quarter of its top layer, in which the solute changes"], "substrate": "The cell has Rh₆₀Ti₄ and one adatom, in 10.69 × 10.69 Å at 60°, and is 22.1 Å high. It was cut from the fcc crystal (a = 3.780 Å in PBEsol), with close-packed rows along x, and its lowest 32 atoms are held. The added element's arrangement is a chosen model, p(2×2), and wasn't compared with others, such as mixed, clustered or misfitted ones. The clean slab was relaxed in each semilocal method, also from one random shake, which found nothing lower by over 0.02 eV. No other reconstruction was tried, whatever the real face does.", "method": {"PBEsol": "Plane-wave PAW in the DFT code, with a cutoff of 420 eV (the middle of a smooth one), 3 × 3 k-points centred on Γ, Gaussian smearing of 0.15 eV extrapolated to zero, and a dipole correction. Sites and saddles were run without spin, unless a test of each found a lower magnetic state. Each site and saddle is converged to 0.03 eV/Å on DFT's own forces, and each saddle's DFT curvature along its path is negative or nearly zero, unless a doubt says otherwise. Forces had an SCF tolerance of 1e-6 eV an atom, which is looser than the default. Each energy had the default, and the program's search for lower electronic states. In a magnetic slab that search keeps the order of the slab's moments.", "r²SCAN+rVV10": "Converged in the same way at its own lattice constant (+0.2%), with a cutoff of 450 eV. Its points began at PBEsol's, and it had no search of its own for other sites or paths.", "RPBE": "Converged in the same way at its own lattice constant (+1.9%), with a cutoff of 420 eV. Its points began at PBEsol's, and it had no search of its own for other sites or paths.", "search": "The learned potential PET-MAD-S v1.6.0, corrected to this case's 13 PBEsol points, proposed the structures. From 9 unlike places it found 4 sites and traced 7 paths between sites, and 6 exchanges with one surface atom, of which DFT followed the lowest if it came within about 0.6 eV of the hops. Every energy here is DFT's, but which sites a saddle joins, and the stability of each point in other directions, rest on that corrected potential. An exchange that DFT didn't follow can still end far below the adatom's lowest site.", "left_out": "The energies have no zero-point or thermal part, and no spin–orbit coupling. The cell is neutral, and the surface has no defects but those named."}, "known_errors": ["No measurement on a strained, capped, alloyed or partly covered metal was compared. Against 87 measured barriers on flat faces, mostly of metals, r²SCAN+rVV10's median error is 26% (0.08 eV), more often too high than too low, which misses our mark of 20%. Between cases that share an adatom or a substrate and differ by over 0.1 eV, it has the right order in 169 of 186 pairs, with a mean error of 47% of the mean difference. The measurements have errors too, and those of different laboratories sometimes differ severalfold. On the 67 that all three have, the median errors are 25% in r²SCAN+rVV10, 26% in PBEsol and 19% in RPBE.", "Against 26 measured adsorption energies of metal atoms, nearly all on metals, r²SCAN+rVV10's median error is 26% (0.53 eV; always guessing the measured median gives 15%), and it binds too strongly in 21. That misses our mark of 10%.", "A harder search from other starts, begun on another potential, was made for 24 random cases of this sort. It changed none of 31 barriers by over 0.03 eV, and 2 more had a value in only one of the searches. Rearranged structures are only met by chance, and it met one over 0.1 eV below the usual search's lowest in 1 of those cases. In one its lowest site was 1.6 eV (20%) higher.", "In 15 random cases on flat metals, two more layers with a finer k-mesh and more vacuum changed barriers by a mean of 0.01 eV (2% of their mean size) and at most 0.03 eV, and adsorption energies by a mean of 0.04 eV (1% or less of their mean size) and at most 0.14 eV. In 1 case the larger cell gave no barrier. In one more the two cells' lowest sites were unlike structures, 2.8 eV apart.", "In 11 random cases on flat metals, a wider cell changed barriers by a mean of 0.01 eV (3% of their mean size) and at most 0.07 eV, and adsorption energies by a mean of 0.04 eV (1% of their mean size) and at most 0.11 eV. In one more the two cells' lowest sites were unlike structures, 1.1 eV apart."], "meanings": "An adsorption energy is from the clean slab and the free atom, and is negative where the atom binds. A barrier for hopping is the highest saddle on the lowest route that was found from the adatom's lowest site to a copy of it, less that site's energy. A structure counts as rearranged, and not as a site, if an atom of the slab has left its place, or if the adatom lies over 2 Å below where it would touch the slab from above (by covalent radii).", "doubts": ["Some of these results are doubtful; see the notes after them."], "energies_eV": {"barrier for hopping, in the easiest direction": {"PBEsol": 0.487, "r²SCAN+rVV10": 0.495, "RPBE": 0.49}, "adsorption energy": {"PBEsol": -5.609, "r²SCAN+rVV10": -4.845, "RPBE": -4.312}}, "agreement_between_methods": ["The barrier for hopping spans 0.008 eV among these 3 methods, or 2% of their mean size.", "The adsorption energy spans 1.297 eV among these 3 methods, or 26% of their mean size.", "They agree on the sign of each energy that more than one of them gives."], "rates_per_second": {"about": "At 25, 100, 250 and 400 °C, for crossing one copy of that saddle from the site that its barrier counts from, by transition-state theory with no tunnelling or recrossing. Every method takes PBEsol's prefactors, which treat the adatom alone, on a held slab, as a quantum harmonic oscillator. The prefactors haven't been checked against measurements, and an error of 0.1 eV in a barrier changes a rate 49-fold at 25 °C and 5.6-fold at 400 °C.", "hopping, in the easiest direction": {"prefactor": "1.8e12, 1.8e12, 1.8e12, 1.8e12 (from vibrations of 2.3, 2.7 and 6.0 THz at the site, and 3.5 and 6.0 THz across the saddle)", "PBEsol": "1.1e4, 4.8e5, 3.7e7, 4.1e8", "r²SCAN+rVV10": "7.8e3, 3.7e5, 3.1e7, 3.6e8", "RPBE": "9.5e3, 4.4e5, 3.5e7, 3.9e8", "fastest_over_slowest": "1.4, 1.3, 1.2, 1.1"}}, "routes_in_PBEsol": {"barrier for hopping, in the easiest direction": "Routes of this height span the whole plane. On the corrected potential one of them has 4 moves, of 1.9, 1.9, 1.2 and 1.2 Å, and advances by (-2.7, -4.6) Å."}, "sites_and_saddles_in_PBEsol": {"lowest site": {"place": "0.3 Å from an hcp hollow (above an atom of the second layer)", "nearest_neighbours_A": "1 Ti at 2.21", "height_over_the_clean_slab's_outermost_atom_A": 1.8, "most_displaced_atom_of_the_slab": "Ti, by 0.16 Å", "adatom's_Bader_charge_e": -0.28, "adatom's_Hirshfeld_moment_muB": 0.0, "change_in_the_work_function_eV": -0.29, "atoms_around_the_adatom_A": "Rh 0.00 0.00 0.00; Ti -1.19 0.69 -1.73; Rh 1.65 0.65 -1.80; Rh 0.26 -1.76 -1.80; Rh 0.27 2.93 -1.79; Rh -2.40 -1.70 -1.79; Rh 2.96 -1.71 -1.80; Rh 0.25 -0.15 -3.96"}, "saddle of the hop": {"energy_over_the_lowest_site_eV": 0.487, "place": "a bridge", "nearest_neighbours_A": "2 Rh at 2.39, 1 Rh at 2.87, 1 Ti at 2.99", "height_over_the_clean_slab's_outermost_atom_A": 1.9, "most_displaced_atom_of_the_slab": "Rh, by 0.10 Å", "adatom's_Bader_charge_e": -0.17, "adatom's_Hirshfeld_moment_muB": 0.0, "change_in_the_work_function_eV": -0.34, "adatom's_rough_share_of_the_motion_along_the_path": 0.94, "atoms_around_the_adatom_A": "Rh 0.00 0.00 0.00; Rh -0.76 -1.23 -1.91; Rh 0.69 1.27 -1.91; Rh 1.92 -1.11 -1.83; Ti -2.05 1.18 -1.83; Ti 3.29 1.19 -1.91; Ti 0.62 -3.45 -1.91; Rh -3.40 -1.14 -1.90; Rh -0.72 3.51 -1.90; Rh -0.74 0.43 -4.05"}}, "clean_surface": {"work_function_eV": {"PBEsol": 5.05, "r²SCAN+rVV10": 5.04, "RPBE": 4.71}, "top_layer's_d_band_centre_from_the_Fermi_level_eV": {"PBEsol": {"Rh": -1.82, "Ti": 0.67}}, "largest_Hirshfeld_moment_of_an_atom_muB": {"PBEsol": 0.0, "r²SCAN+rVV10": 0.51, "RPBE": 0.0}}, "free_atom": {"moment_muB": {"PBEsol": 3.0, "r²SCAN+rVV10": 3.0, "RPBE": 3.0}}, "notes_on_the_results": {"doubts": ["For the lowest site, the program warned in r²SCAN+rVV10 that it couldn't confirm the electronic state as the lowest.", "The clean slab is magnetic in r²SCAN+rVV10 (up to 0.51 μB on an atom), but not in PBEsol and RPBE. That magnetism may be an error of the functional, which its values then carry."]}, "run_times": ["r²SCAN+rVV10 relaxation of a bulk metal in the DFT code (1 atoms): 9 s on 8 vCPUs (AMD EPYC).", "r²SCAN+rVV10 relaxation of a clean slab (64 atoms): 2,173 s on 16 vCPUs (Intel Xeon).", "PBEsol relaxation of a bulk metal in the DFT code (1 atoms): 8 s on 8 vCPUs (AMD EPYC).", "PBEsol relaxation of a clean slab, 2 runs (64 atoms): 92 to 447 s each on 16 vCPUs (AMD EPYC, Intel Xeon).", "search for sites and paths on the learned potential PET-MAD-S v1.6.0 (65 atoms): 515 s on 8 vCPUs (AMD EPYC).", "PBEsol single points that steer the search in the DFT code, 4 runs (65 atoms): 73 to 224 s each on 16 vCPUs (AMD EPYC, Intel Xeon).", "search for sites and paths on the learned potential PET-MAD-S v1.6.0, corrected to the DFT points so far, 2 runs (65 atoms): 244 to 496 s each on 8 vCPUs (AMD EPYC).", "PBEsol points that settle a minimum, and its search for lower states, in the DFT code (65 atoms): 403 s on 16 vCPUs (AMD EPYC).", "PBEsol points that settle a saddle, and its search for lower states, in the DFT code (65 atoms): 286 s on 16 vCPUs (AMD EPYC).", "PBEsol single point of a clean slab, with the search for lower states, in the DFT code (64 atoms): 189 s on 16 vCPUs (AMD EPYC).", "PBEsol states of a free atom in the DFT code (1 atoms): 15 s on 8 vCPUs (AMD EPYC).", "PBEsol single points for the adatom's vibrations in the DFT code, 2 runs (65 atoms): 111 to 138 s each on 16 vCPUs (AMD EPYC).", "r²SCAN+rVV10 single point of a clean slab, with the search for lower states, in the DFT code (64 atoms): 373 s on 16 vCPUs (AMD EPYC).", "r²SCAN+rVV10 states of a free atom in the DFT code (1 atoms): 35 s on 8 vCPUs (AMD EPYC).", "r²SCAN+rVV10 points that settle a minimum, and its search for lower states, in the DFT code (65 atoms): 1,359 s on 16 vCPUs (AMD EPYC).", "r²SCAN+rVV10 points that settle a saddle, and its search for lower states, in the DFT code (65 atoms): 689 s on 16 vCPUs (AMD EPYC).", "RPBE relaxation of a bulk metal in the DFT code (1 atoms): 8 s on 8 vCPUs (AMD EPYC).", "RPBE relaxation of a clean slab, 2 runs (64 atoms): 123 to 568 s each on 16 vCPUs (AMD EPYC, Intel Xeon).", "RPBE single point of a clean slab, with the search for lower states, in the DFT code (64 atoms): 1,017 s on 16 vCPUs (Intel Xeon).", "RPBE states of a free atom in the DFT code (1 atoms): 13 s on 8 vCPUs (AMD EPYC).", "RPBE points that settle a minimum, and its search for lower states, in the DFT code (65 atoms): 248 s on 16 vCPUs (AMD EPYC).", "RPBE points that settle a saddle, and its search for lower states, in the DFT code (65 atoms): 481 s on 16 vCPUs (Intel Xeon)."]}